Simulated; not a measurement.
{"formula": "Ti2Mn3Si", "space_group": "P6_3/mmc", "property": "Bader charges", "method": {"name": "r²SCAN, with Bader's analysis of the density", "program": "our DFT code", "known_error": "In our tests on over 100 crystals, our DFT code's and VASP's mean charges of an element differed by 0.01 e in the median, and by about 0.3 e at most, in perchlorates, where our DFT code's match a calculation with all the electrons."}, "notes": ["A Bader charge is not an oxidation state: in a salt it's usually smaller, and in an alloy it also counts how the atoms share the space.", "Our own script averages the atoms' charges, and gives any maximum of the density on a bond between two like atoms of a non-metal or metalloid to those atoms.", "Electrons between the atoms, as in an electride, count as an atom's unless the density has a maximum there.", "The remaining notes are on the crystal's structure and ground state.", "r²SCAN can give a metal moments that are too large, or that the real one lacks, and can choose the wrong order."], "caution": "The crystal's structure or ground state is in some doubt; see the notes after the results.", "values": {"mean_charges_e": {"Ti": 1.26, "Mn": -0.49, "Si": -1.06}, "mean_basin_volumes_Å3": {"Ti": 10.8, "Mn": 14.2, "Si": 16.9}}, "structure": {"cell": {"a": 4.847, "c": 7.959}, "sites": [["Ti", "4f", "1/3", "2/3", 0.062], ["Mn", "6h", 0.8288, 0.6576, 0.25], ["Si", "2a", 0, 0, 0]], "relaxed_in": "r²SCAN", "starting_structure": "a calculated one, made by putting other elements into a structure from the Materials Project or the Crystallography Open Database and relaxing it with the learned potential PET-OMat"}, "ground_state": {"method": "r²SCAN", "program": "our DFT code", "energy_above_hull_meV_per_atom": 21, "magnetic_order": "ferrimagnetic", "kind_of_order_is_decided_in_this_method": false}, "notes_on_the_results": {"notes": ["The remaining notes are on the crystal's structure and ground state.", "The magnetic order is undecided, since the runs disagree on how the lowest states rank.", "In its magnetic order, a distortion strains the crystal by up to 2.1% and shifts atoms by up to 0.03 Å, which is averaged out in the structure that is given."]}, "run_times": {"this_property": ["Our DFT code, r²SCAN single point with Bader charges (12 atoms, 576 k-points, spin-polarised): 41 s on 16 vCPUs (AMD EPYC)."]}}